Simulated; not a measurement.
{"formula": "Cs2PoBr6", "space_group": "Fm-3m", "property": "relaxed structure and formation energy", "method": {"name": "r²SCAN+rVV10", "program": "our DFT code", "known_error": "On compounds with a large volume per atom in our tests, it missed measured formation enthalpies by 0.06 eV per atom and volumes by 1.7% on average."}, "notes": ["A learned potential took the relaxation's first steps, and DFT finished it. No distortion of lower symmetry was looked for, except any that an order of spins or orbitals brings, so the crystal may be unstable against one.", "The values with spin–orbit coupling rest on a further run, with no atom moved. All the others leave it out. In our tests on six compounds, our DFT code and VASP differed by 0.01 eV per atom on average in the coupling's effect on the formation energy.", "The hull is built from a list of measured and predicted phases of these elements, in the same method. Most of those were relaxed by a learned potential and then loosely by DFT, which in a few left the potential's cell as it was.", "Without spin–orbit coupling, which lowers free atoms of Tl, Pb, Bi and Po, the cohesive energy is too high.", "The density takes Po's mass number as 209.", "Nearly all the compounds of Po from which the hull is built are copies of like elements' compounds, so a missing competing phase is likelier than usual.", "Polonium has no stable isotope, so this crystal is radioactive.", "Without spin–orbit coupling, the gap in r²SCAN+rVV10 of a compound of Pb, Bi or Po can be far wider than the real one, as it is in PbTe and Bi₂Te₃.", "With spin–orbit coupling a gap in r²SCAN+rVV10 is usually too narrow, so it needn't be nearer the real one than the gap without."], "structure": {"cell": {"a": 10.953}, "sites": [["Cs", "8c", 0.25, 0.25, 0.25], ["Po", "4a", 0, 0, 0], ["Br", "24e", 0.2526, 0, 0]], "relaxed_in": "r²SCAN+rVV10", "before_relaxation": {"source": "a calculated one from the Materials Cloud three-dimensional crystals database, as copied in the data set Massive Atomic Diversity", "space_group": "Fm-3m", "cell": {"a": 10.958}, "sites": [["Cs", "8c", 0.25, 0.25, 0.25], ["Po", "4a", 0, 0, 0], ["Br", "24e", 0.2524, 0, 0]]}}, "values": {"formation_energy_eV_per_atom": -1.33, "energy_above_hull_meV_per_atom": 0, "cohesive_energy_eV_per_atom": 2.76, "band_gap_eV": 2.74, "gap_is_direct": false, "least_direct_gap_eV": 3.01, "density_g_per_cm3": 4.82, "volume_Å3_per_atom": 36.5, "magnetic_order": "none", "formation_energy_with_spin_orbit_eV_per_atom": -1.277, "band_gap_with_spin_orbit_eV": 1.99, "least_direct_gap_with_spin_orbit_eV": 2.11, "dimensions_of_bonding": 3, "is_polar": false, "nearest_neighbours_Å": {"Po–Br": 2.77, "Cs–Br": 3.87}, "neighbours": {"Cs": "12 Br at 3.87 Å [CsBr₁₂ cuboctahedron]", "Po": "6 Br at 2.77 Å [PoBr₆ octahedron]", "Br": "1 Po at 2.77 Å and 4 Cs at 3.87 Å"}, "lowest_mixture_of_other_formulas": [{"formula": "PoBr4", "space_group": "Pnnm", "share_of_atoms": 0.556, "formation_energy_eV_per_atom": -0.515, "structure_is_by_analogy": true}, {"formula": "CsBr", "space_group": "Pm-3m", "share_of_atoms": 0.444, "formation_energy_eV_per_atom": -2.06, "structure_is_from": "the Materials Project"}], "energy_above_that_mixture_meV_per_atom": -129}, "measured": ["Measured: density 4.75 g/cm³ (face-centered cubic).", "Measured: volume 36.87 Å³/atom (diffraction)."], "notes_on_the_results": {"notes": ["The formation energy is relative to bcc Cs, simple cubic Po and solid Br₂.", "Another structure of this formula, one built by analogy with a form of Cs₂CeCl₆, in space group P-3m1, lies 23 meV per atom above the crystal.", "The relaxed crystal is itself among the listed phases, and the Materials Project or the COD lists a sample in its space group.", "No moments survive from a start with parallel spins.", "The band gap is indirect, from W to L. The least direct gap lies at L."]}, "run_times": {"relaxation_and_ground_state": ["Our DFT code, r²SCAN+rVV10 single point, 2 runs (9 atoms, 3×3×3 k-mesh): 10 s and 28 s (spin-polarised) on 4 vCPUs (AMD EPYC).", "Our DFT code, r²SCAN+rVV10 relaxation (9 atoms, 3×3×3 k-mesh, 9 steps): 84 s on 4 vCPUs (AMD EPYC).", "Our DFT code, r²SCAN+rVV10 relaxation (9 atoms, 5×5×5 k-mesh, 2 steps): 10 s on 16 vCPUs (AMD EPYC).", "Our DFT code, r²SCAN+rVV10 single point with band energies, 2 runs (9 atoms, 3×3×3 k-mesh): 12 s (bands at 22 k-points) and 12 s (bands at 13 k-points) on 4 vCPUs (AMD EPYC).", "Our DFT code, r²SCAN+rVV10+SOC single point with band energies, 2 runs (9 atoms, 3×3×3 k-mesh): 22 s (bands at 9 k-points) and 47 s (with a search for the band edges over many further k-points) on 16 vCPUs (AMD EPYC).", "Together these used 31 vCPU-minutes."]}}